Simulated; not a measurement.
{"formula": "Bi2Ti2O7", "space_group": "Ima2", "property": "band gap", "method": {"name": "HSE06, without phonons or spin–orbit coupling, but for the values that name the coupling", "program": "dft", "known_error": "In our tests on 25 oxides of early transition metals to which it gave 2 to 4 eV, HSE06 missed the measured gap, mostly an edge of absorption, by 0.4 eV on average, and was usually too wide."}, "notes": ["The change that spin–orbit coupling makes to the gap is from HSE06 made self-consistent with it.", "Coordinates of k are in the reciprocal axes of the conventional cell."], "structure": {"cell": {"a": 7.38, "b": 10.235, "c": 7.584}, "sites": [["Bi", "4a", 0, 0, 0], ["Bi", "4b", 0.25, 0.2062, 0.3333], ["Ti", "4a", 0, 0, 0.5672], ["Ti", "4b", 0.25, 0.7384, 0.8], ["O", "4b", 0.25, 0.0677, 0.5544], ["O", "4b", 0.25, 0.1322, 0.0053], ["O", "4b", 0.25, 0.6707, 0.5798], ["O", "8c", 0.0515, 0.6334, 0.891], ["O", "8c", 0.065, 0.6185, 0.2645]], "relaxed_in": "r²SCAN", "starting_structure": "a calculated one from the Alexandria database"}, "values": {"band_gap_eV": 3.75, "gap_type": "indirect", "valence_top_at": "zone-boundary point k = (0, 1, 0)", "conduction_bottom_at": "Γ", "least_direct_gap_eV": 3.97, "least_direct_gap_at": "zone-boundary point k = (0, 1, 0)", "band_gap_with_spin_orbit_eV": 3.42, "least_direct_gap_with_spin_orbit_eV": 3.78}, "measured": ["Measured on Bi2Ti2O7 (pyrochlore, Fd-3m): band gap 2.8 eV (approximate).", "Measured on Bi2Ti2O7 (Fd-3m): band gap 3.0 eV.", "Measured on Bi2Ti2O7 (Fd-3m): band gap 2.9 eV (powder)."], "ground_state": {"method": "r²SCAN", "program": "dft", "energy_above_hull_meV_per_atom": 18, "band_gap_eV": 2.95, "band_gap_with_spin_orbit_eV": 2.75, "magnetic_order": "none"}, "notes_on_the_results": {"notes": ["The remaining notes are on the crystal's structure and ground state.", "The crystal's relaxation began in space group Pna2_1 with 44 atoms in the primitive cell, and ended within 0.03 Å of the higher symmetry of space group Ima2."]}, "run_times": {"this_property": ["HSE06 single point with band energies, 2 runs (22 atoms): 25 s (16 k-points, bands at 2 k-points) and 30 s (3×3×3 k-mesh, bands at 7 k-points) on 16 vCPUs (AMD EPYC).", "HSE06+SOC single point with band energies (22 atoms, 16 k-points, bands at 2 k-points): 1.8 min on 32 vCPUs (AMD EPYC).", "Together these used 72 vCPU-minutes."]}}